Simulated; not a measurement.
{"fragment": "MoO2Cl", "formula": "MoO2Cl", "face": "Mo(110)", "about": "Part of a network of reactions for the thermal atomic layer deposition of Mo on itself. The slab was cut from the crystal at rev-vdW-DF2's lattice (a = 3.149 Å), and is 6.7 Å thick, with its lowest 50% of atoms held. In rev-vdW-DF2's tests of this slab with Cl, CO and an adatom, a finer k-mesh than the energies' moved an energy of adsorption by up to 0.03 eV (1.5%), a wider cell (where the site was the same) by 0.02 eV (0.8%), and more held layers by 0.02 eV (0.9%), where the percentages are of those energies' mean size. ", "method": "Plane-wave PAW DFT. rev-vdW-DF2 made the structures and vibrations, from starts that learned potentials proposed, and r²SCAN+rVV10, optB88-vdW and RPBE are single points on those structures. optB88-vdW is close kin to rev-vdW-DF2, so their agreement shows little, and RPBE has no dispersion, so it binds large fragments too weakly. A star marks what is adsorbed. Each fragment is alone in its cell on a clean face, where a film that grows is crowded and rough. Energies are electronic, with no zero-point energy unless they say so. The slab is Mo64, with its lowest 32 atoms held, in a cell of 1.12 nm² by 25 Å, with a dipole correction. Its k-mesh is 2×2 shifted for structures and 3×3 for energies, which are extrapolated from a Gaussian smearing of 0.2 eV. Each energy had a search for lower electronic states. rev-vdW-DF2's also tested for a magnet, and the other methods have spin only where it found one. Free molecules and solids were relaxed in rev-vdW-DF2 too, in cells and meshes of their own, and each method has one cutoff for them and the slab. Atoms count as bonded within 1.22 times the sum of their covalent radii plus 0.1 Å, and hollows of different stacking aren't told apart. Wavenumbers are with the slab held still, so by the reduced mass the stretch of a bond to one of its atoms is too low, by up to about half where that atom is much the lighter.", "search": "The learned potential PET-MAD relaxed 56 starts, which were made by docking it at random sites. It then tried 32 changes to the lowest. Another learned potential relaxed 96 more starts. DFT relaxed 5 of the proposed structures.", "known_errors": ["Against 9 binding energies of H, O and small molecules on Ru, Rh and Ir, derived from measurements, the mean absolute error was 0.33 eV (29% of the mean size) in rev-vdW-DF2, 0.49 (43%) in r²SCAN+rVV10, 0.33 (29%) in optB88-vdW and 0.29 (25%) in RPBE. In rev-vdW-DF2, all of them were too strong. RPBE's error is mostly that of NH₃ and two alkanes, which it binds too weakly or not at all. In rev-vdW-DF2, 7 differences between them of over 0.2 eV (0.61 on average) were 25% off, and 100% had the right sign. So rev-vdW-DF2 missed our pass mark (0.2 eV and 25%, with differences under 50% off and 85% right in sign). Trends between faces are barely tested. No measured case had a halogen, a precursor or a large ligand, or was on Mo or a compound.", "In all 26 whole reactions that were checked against tabulated enthalpies (of metal halides, carbonyls and RuO₄), all four methods put the way from the gaseous precursor to the film too far uphill, by a mean 1.6 to 1.9 eV a molecule (47% to 57% of the mean size). Their spread doesn't show this error, and how it's shared among the steps is unknown.", "A random 75 early fragments were searched again, about three times as hard and from another seed. In rev-vdW-DF2 that found a state over 0.1 eV lower (3% of a mean formation energy) in 6 of them, by at most 0.8 eV. The larger ones among them had had about 50 to 65 starts on PET-MAD, where later ones have 112."], "first_starts_that_became_something_else_on_PET-MAD": {"MoO2* + Cl*": 11, "MoOCl* + O*": 6}, "adsorption_energy_eV": {"reaction": "MoO2Cl(g) → MoO2Cl*", "unpaired_electrons_in_the_gas": 1, "rev-vdW-DF2": -5.51, "r²SCAN+rVV10": -5.95, "optB88-vdW": -5.48, "RPBE": -3.77, "range": "2.18 eV, 42% of their mean size (0.47 eV without RPBE)", "signs": "agree"}, "formation_energy_eV": {"reaction": "Mo(solid) + HCl(g) + 2 H2O(g) → MoO2Cl* + 2.5 H2(g)", "rev-vdW-DF2": -3.73, "r²SCAN+rVV10": -4.0, "optB88-vdW": -4.02, "RPBE": -2.47, "range": "1.55 eV, 44% of their mean size (0.29 eV without RPBE)", "signs": "agree"}, "desorption": {"about": "Whole, by detailed balance with an ideal gas, assuming that every collision sticks with no barrier, on 15 sites a nm². It may react sooner. The adsorbate's atoms vibrate harmonically on a rigid slab, with imaginary modes and those under 50 cm⁻¹ raised to that, which understates the entropy of what is loosely bound.", "°C": [200, 300, 400], "rev-vdW-DF2_zero_point_change_on_adsorbing_eV": 0.01, "free_energy_of_adsorption_at_10_Pa_eV": {"rev-vdW-DF2": [-4.03, -3.73, -3.44], "r²SCAN+rVV10": [-4.47, -4.17, -3.88], "optB88-vdW": [-4.01, -3.71, -3.41], "RPBE": [-2.3, -2.0, -1.7]}, "log10_rate_constant_per_s": {"rev-vdW-DF2": [-39.2, -29.1, -22.0], "r²SCAN+rVV10": [-43.9, -33.0, -25.3], "optB88-vdW": [-38.9, -28.9, -21.8], "RPBE": [-20.7, -13.8, -9.0], "range": [23.2, 19.2, 16.3], "range_without_RPBE": [5.0, 4.1, 3.5]}}, "in_rev-vdW-DF2": {"bonded": "Mo to 4 Mo; Cl to 1 Mo; O to 3 Mo (×2)", "bonds_to_the_slab_Å": {"Mo1–Mo(s)": [2.47, 2.47, 2.77, 3.04], "Cl2–Mo(s)": [2.59], "O3–Mo(s)": [2.12, 2.12, 2.22], "O4–Mo(s)": [2.12, 2.12, 2.22]}, "own_bonds_Å": {"Mo1–Cl2": 2.35, "Mo1–O3": 2.16, "Mo1–O4": 2.16}, "bader_charge_e": -1.97, "bader_charges_e": {"Mo1": 0.84, "Cl2": -0.57, "O3": -1.12, "O4": -1.12}, "work_function_eV": {"clean": 4.84, "with_it": 4.6}, "d_band_centre_of_the_bonded_atoms_when_clean_eV": -0.21, "largest_move_of_a_slab_atom_Å": 0.24, "wavenumbers_cm-1": "71 100 129 159 212 266 302 332 339 357 430 437", "poses_and_their_eV_above_it_on_the_structures_mesh": [["Mo to 4 Mo; Cl to 1 Mo; O to 3 Mo (×2)", 0.0], ["Mo to 4 Mo; O to 3 Mo (×2)", 0.04], ["Mo to 4 Mo; Cl to 3 Mo; O to 3 Mo; O to 2 Mo", 0.32], ["Mo to 4 Mo; Cl to 2 Mo; O to 3 Mo; O to 1 Mo", 0.35]], "structure_Å": "Mo1 0.00 0.00 1.88; Cl2 1.78 -1.26 2.75; O3 -2.10 -0.25 1.41; O4 -0.46 2.06 1.41; Mo(s) -2.04 1.44 0.15; Mo(s) -0.91 -1.31 0.00; Mo(s) 0.93 1.30 0.00; Mo(s) 1.77 -1.25 0.16; Mo(s) -3.65 -1.15 0.11; Mo(s) -0.14 3.83 0.11"}, "doubts": ["Some of these results are doubtful; see the notes after them."], "notes_on_the_results": {"doubts": ["In DFT 1 of its 5 starts didn't stay whole, and the lowest of those became MoO2* + Cl*, so this minimum may be a high and short-lived one, whose energy is no guide to how strongly the face binds it."]}, "run_times": ["a search for a fragment's poses with the learned potential PET-MAD (68 atoms): 142 s on 16 vCPUs (AMD EPYC).", "relaxations with a learned potential, and not DFT (68 atoms): 11 s on one shared H100.", "rev-vdW-DF2 relaxation of a slab, 6 runs (64 to 68 atoms): 29 to 134 s each on 16 vCPUs (AMD EPYC).", "rev-vdW-DF2 single point on a slab, with a search for lower electronic states, 4 runs (64 to 68 atoms): 20 to 360 s each on 16 vCPUs (AMD EPYC).", "r²SCAN+rVV10 single point on a slab, with a search for lower electronic states, 2 runs (64 to 68 atoms): 124 to 166 s each on 16 vCPUs (AMD EPYC).", "optB88-vdW single point on a slab, with a search for lower electronic states, 2 runs (64 to 68 atoms): 40 to 41 s each on 16 vCPUs (AMD EPYC).", "RPBE single point on a slab, with a search for lower electronic states, 2 runs (64 to 68 atoms): 28 to 45 s each on 16 vCPUs (AMD EPYC).", "rev-vdW-DF2 force constants of an adsorbate by finite differences in the DFT code (68 atoms): 272 s on 16 vCPUs (AMD EPYC)."]}